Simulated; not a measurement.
{"formula": "Rb2NaErF6", "space_group": "Fm-3m", "property": "electric field gradients and quadrupole couplings", "method": {"name": "r²SCAN", "program": "our DFT code", "known_error": "In our tests on 74 crystals, 83 quadrupole couplings of various elements lay typically 10% from the measured ones, and within 25% four times in five, though small ones can be far off."}, "notes": ["The gradients are for atoms at rest. Vzz is the tensor's principal value of largest size.", "The remaining notes are on the crystal's structure and ground state.", "Er is calculated as trivalent, with its 4f electrons held in the core, so their moment and levels are left out. Its PAW file is pslibrary's, regenerated with an added f projector that was set by agreement with VASP.", "The gap in r²SCAN is usually too narrow, but the 4f levels that are left out, above all Pr's and Tb's, can really lie inside a wide gap, and make the real one narrower still."], "values": {"sites": {"Rb": {"Vzz_1e21_V_per_m2": 0.0}, "Na": {"Vzz_1e21_V_per_m2": 0.0}, "Er": {"Vzz_1e21_V_per_m2": 0.0}, "F": {"Vzz_1e21_V_per_m2": 0.29, "asymmetry": 0.0, "Vzz_axis": "along ⟨100⟩ (along its bonds to Er and Na)"}}}, "structure": {"cell": {"a": 8.78}, "sites": [["Rb", "8c", 0.25, 0.25, 0.25], ["Na", "4a", 0, 0, 0], ["Er", "4b", 0.5, 0.5, 0.5], ["F", "24e", 0.2569, 0, 0]], "relaxed_in": "r²SCAN", "starting_structure": "a calculated one from the Materials Project"}, "ground_state": {"method": "r²SCAN", "program": "our DFT code", "energy_above_hull_meV_per_atom": 0, "magnetic_order_without_4f_moments": "none"}, "notes_on_the_results": {"notes": ["Among the atoms of F, Vzz lies along 3 different directions.", "By Löwdin's projections, F's p orbital along the axis of Vzz holds 1.89 electrons, and the two across it 1.91 each on average. These counts move charge from anions to cations, so they compare only between sites with like neighbours, and to about 0.03 electron. In our tests an imbalance of under 0.2 electron followed the gradient poorly."]}, "run_times": {"this_property": ["Our DFT code, r²SCAN single point with electric field gradients (10 atoms, 6×6×6 k-mesh): 4 s on 4 vCPUs (AMD EPYC).", "Our DFT code, r²SCAN single point (10 atoms, 6×6×6 k-mesh): 5 s on 4 vCPUs (AMD EPYC).", "Together these used 36 vCPU-seconds."]}}